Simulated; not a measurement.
{"formula": "GeSe", "space_group": "Pnma", "property": "a dopant's or impurity's charge states, levels and formation energy", "of": {"defect": "Sr on Ge's site"}, "series": ["Guests on Ge's site in GeSe (Pnma)", "Sr on Ge's site in different crystals"], "results": {"r²SCAN+rVV10": {"method": {"name": "r²SCAN+rVV10 supercell at one k-point, searched from several starting structures in PBEsol, corrected for its size, and set against HSE06's band edges, with the energies of the states that are stable or nearly so from a larger supercell of 96 atoms at four k-points", "program": "VASP 6.6.1 for the supercells and the alignment of the band edges, and our DFT code for the host's permittivities, gap in HSE06 and competing phases, with our own scripts for the search, the relaxations and the size correction", "known_error": "As it's run here, against 16 measured levels of s and p elements on a site (12 in Si or Ge), this method was 0.09 eV off on average, or 7% of the gap (34% at worst), where guessing mid-gap is 31% off. That passed our mark. It gave no value for 2 more. The tests of the method as it's run here weren't blind: the calculation, and our rules for which values count, were refined after results on those cases had been seen, though nothing was fitted to them. Formation energies were checked only for 8 interstitial 3d metals in Si, and were 0.43 eV (16%) from measured ones on average, and mostly too low.", "formation_energies": "They are VASP's, all lowered by 0.01 eV, which is our DFT code's difference from it on single points at a charge of 0, each with its own elements. That is because VASP's PAW files here are lighter."}, "values": {"host_band_gap_in_HSE06_eV": 1.36, "stable_charges": [0], "transition_levels": [], "formation_energy_with_fermi_level_at_valence_band_top_eV": {"0": 0.68}, "formation_energy_with_fermi_level_in_mid_gap_eV": 0.68, "growth_for_these_energies": {"favours_the_defect": "most", "chemical_potentials_from_elements_at_0_K_eV": {"Sr": -4.48, "Ge": 0.0}, "in_equilibrium_with": ["the phases into which the crystal would decompose, in its place", "elemental Ge", "solid GeSe₂ from the Materials Project", "solid Sr₂Ge₂Se₅ from the Materials Project"]}}, "bader_charges": {"method": "Bader's partition of r²SCAN+rVV10's density in our DFT code, on VASP's structures and spins, in units of e. They are usually much smaller than formal charges.", "by_the_cell's_charge": {"0": {"guest": 1.47, "atom_that_it_replaces": 0.69, "nearest_neighbours": [{"element": "Ge", "count": 2, "mean_charge": 0.58, "in_the_perfect_crystal": 0.69}, {"element": "Se", "count": 7, "mean_charge": -0.78, "in_the_perfect_crystal": -0.69}]}}}, "second_code": {"method": "Our DFT code repeated the stable states in r²SCAN+rVV10 as single points on VASP's structures and spins, with its own PAW files and its own energies of the elements. It then searched each for a lower electronic state, with the spin free and the atoms held. The structures, the band edges, any change in a larger supercell and any hydrogen-like estimate are taken from the first calculation, so those aren't checked.", "formation_energy_from_the_elements_in_mid_gap": {"VASP_eV": -3.78, "dft_eV": -3.79, "difference_as_percent": -0.3}, "search_by_charge": {"0": "It found no state more than 0.05 eV lower."}}}, "HSE06": {"method": {"name": "HSE06 supercell at one k-point, with the atoms relaxed from where r²SCAN+rVV10 left them after a search in PBEsol, and corrected for its size, with r²SCAN+rVV10's changes of energy in a larger supercell of 96 atoms at four k-points", "program": "Our DFT code, after the semilocal runs in VASP 6.6.1, with our own scripts for the search, the relaxations and the size correction", "known_error": "As it's run here, against 18 measured levels of s and p elements on a site (13 in Si or Ge), this method was 0.08 eV off on average, or 9% of the gap (36% at worst), and mostly too high, where guessing mid-gap is 32% off. That passed our mark. The tests of the method as it's run here weren't blind: the calculation, and our rules for which values count, were refined after results on those cases had been seen, though nothing was fitted to them."}, "values": {"host_band_gap_eV": 1.37, "stable_charges": [0], "transition_levels": []}}, "DD-RSH-CAM": {"method": {"name": "DD-RSH-CAM supercell at one k-point, with the atoms relaxed from where r²SCAN+rVV10 left them after a search in PBEsol, and corrected for its size, with r²SCAN+rVV10's changes of energy in a larger supercell of 96 atoms at four k-points", "program": "Our DFT code, after the semilocal runs in VASP 6.6.1, with our own scripts for the search, the relaxations and the size correction", "known_error": "As it's run here, against 16 measured levels of s and p elements on a site (13 in Si or Ge), this method was 0.10 eV off on average, or 10% of the gap (42% at worst), and mostly too high, where guessing mid-gap is 31% off. That passed our mark. It gave no value for 2 more. The tests of the method as it's run here weren't blind: the calculation, and our rules for which values count, were refined after results on those cases had been seen, though nothing was fitted to them."}, "values": {"host_band_gap_eV": 1.31, "stable_charges": [0], "transition_levels": []}}}, "formation_energy_from_the_elements_in_mid_gap": {"about": "The guest comes from its element at 0 K, and any atom that it replaces returns to its own, so no compound limits their chemical potentials. The Fermi level is in the middle of HSE06's gap, and each method has its own lowest charge there. The elements have r²SCAN's structures and magnetic orders in each method, but for weak moments and moves worth under 0.05 eV, and any change that r²SCAN found in a larger supercell is added in each. Unless it's noted otherwise, the r²SCAN and rev-vdW-DF2 values are VASP's, shifted by our DFT code's difference from it on single points in r²SCAN. The HSE06 value comes from the same code and supercells as its levels, with no dispersion forces. The rev-vdW-DF2 value comes from single points in VASP on r²SCAN's structures and spins, at each charge within 0.5 eV of the lowest in r²SCAN. HSE06's and rev-vdW-DF2's formation energies haven't been checked against measurements.", "r²SCAN+rVV10": {"program": "VASP, shifted towards our DFT code", "charge": 0, "energy_eV": -3.79}, "HSE06": {"program": "our DFT code", "charge": 0, "energy_eV": -3.54, "by_charge_with_fermi_level_at_valence_band_top_eV": {"0": -3.54}}, "rev-vdW-DF2": {"program": "VASP, shifted towards our DFT code", "charge": 0, "energy_eV": -3.21}, "agreement": {"on_the_sign": "they agree", "spread_eV": 0.58, "spread_as_percent_of_the_mean_size": 17}}, "explaining_quantities": {"about": "These are for the first supercell, and the charges that came out stable, except those whose energy is only an estimate. Each functional relaxes from the last one's structure, and stops once it's predicted to gain under 8 meV more (16 in r²SCAN, after its first step), so distances may be a few hundredths of an Å off its own minimum, or still the last one's. One k-point can split bonds that should be equal, by as much as 6% for a soft centre in a narrow gap, and so a splitting of that size doesn't show a real distortion. A guest's move off its site may be false too. Orbitals are Kohn–Sham ones at the supercell's one k-point, which misses the band edges, and count from that functional's own valence-band top with no correction for the cell's charge, so they aren't transition levels. The nearest atoms needn't all be bonded.", "host_band_edges_on_r²SCAN+rVV10's_structure_with_the_mean_potentials_aligned": {"r²SCAN+rVV10": {"valence_band_top_eV": 0.0, "conduction_band_bottom_eV": 1.02}, "HSE06": {"valence_band_top_eV": -0.15, "conduction_band_bottom_eV": 1.21}}, "host_static_permittivity_in_r²SCAN_principal_values": [16.9, 17.6, 22.3], "r²SCAN+rVV10": {"moments_and_shares": "within VASP's atomic spheres", "nearest_atoms_of_the_replaced_atom_Å": {"Se": [2.54, 2.55, 2.56]}, "by_charge": {"0": {"nearest_atoms_Å": {"Se": [3.05, 3.06, 3.2, 3.21, 3.35, 3.54], "Ge": [3.19, 3.21]}, "guest_off_its_site_Å": 0.58, "largest_move_of_a_host_atom_Å": 0.22, "the_cell's_moment_μB": 0, "highest_filled_orbital": {"eV": -0.13, "percent_on_the_guest": 0}, "lowest_empty_orbital": {"eV": 1.42, "percent_on_the_guest": 1}}}}, "HSE06": {"moments_and_shares": "Hirshfeld's and Voronoi's, in our DFT code", "nearest_atoms_of_the_replaced_atom_Å": {"Se": [2.53, 2.55, 2.56]}, "by_charge": {"0": {"nearest_atoms_Å": {"Se": [3.05, 3.05, 3.2, 3.22, 3.37, 3.6], "Ge": [3.23, 3.25]}, "guest_off_its_site_Å": 0.54, "largest_move_of_a_host_atom_Å": 0.22, "the_cell's_moment_μB": 0, "highest_filled_orbital": {"eV": -0.15, "percent_on_the_guest": 0}, "lowest_empty_orbital": {"eV": 1.77, "percent_on_the_guest": 1}}}}, "DD-RSH-CAM": {"moments_and_shares": "Hirshfeld's and Voronoi's, in our DFT code", "nearest_atoms_of_the_replaced_atom_Å": {"Se": [2.54, 2.56, 2.56]}, "by_charge": {"0": {"nearest_atoms_Å": {"Se": [3.0, 3.05, 3.05, 3.2, 3.22, 3.37, 3.6], "Ge": [3.23, 3.25]}, "guest_off_its_site_Å": 0.53, "largest_move_of_a_host_atom_Å": 0.22, "the_cell's_moment_μB": 0, "highest_filled_orbital": {"eV": -0.13, "percent_on_the_guest": 0}, "lowest_empty_orbital": {"eV": 1.71, "percent_on_the_guest": 1}}}}}, "structure": {"host": {"relaxed_in": "r²SCAN+rVV10", "relaxed_by": "our DFT code", "cell": {"a": 10.967, "b": 3.797, "c": 4.549}, "sites": [["Ge", "4c", 0.1245, 0.25, 0.1161], ["Se", "4c", 0.3517, 0.25, 0.9891]], "starting_structure": "a measured one from the Crystallography Open Database"}, "defect_in_r²SCAN+rVV10": {"supercell_vectors_Å": [[0.0, -3.797, -9.098], [0.0, -11.391, 0.0], [-10.967, 0.0, -4.549]], "the_16_nearest_atoms_from_the_guest_by_charge_Å": {"0": [["Se", 3.01, 0.01, -0.19], ["Se", 0.75, 2.0, 2.17], ["Se", 0.67, -1.98, 2.24], ["Ge", -2.46, 1.94, -0.64], ["Se", 0.75, 1.92, -2.44], ["Ge", -2.43, -1.99, -0.65], ["Se", 0.84, -1.88, -2.47], ["Se", -2.52, -0.02, 2.21], ["Se", -2.7, -0.04, -2.28], ["Ge", 0.4, -3.81, 0.54], ["Ge", 0.47, 3.82, 0.5], ["Ge", 3.25, 1.91, -1.82], ["Ge", 0.48, 0.01, -4.17], ["Ge", 3.33, -1.86, -1.81], ["Ge", 3.15, -1.87, 2.7], ["Ge", 3.18, 1.96, 2.71]]}}}, "notes": {"on all the methods": ["Charges from +2 to −2 were calculated, in a supercell of 48 atoms whose images lie 9.9 Å apart. There, at one mean-value k-point, away from Γ, VASP relaxed 23 defect structures with PBEsol, and then, with r²SCAN+rVV10, the best at each charge that the defect held. A relaxation stops, often at its first step in the second functional, once it is predicted to gain under 4 meV more in the first or 8 meV in the second (16 after its first step), and that gain is counted. One that runs out of steps may have up to 50 meV left. The size correction (after Kumagai and Oba) uses a static permittivity of 17 to 22 by axis. Of the structures in PBEsol, 4 began from random distortions, at a charge of 0. Where PBEsol left other forms near the best there, the lowest few were relaxed in r²SCAN+rVV10 too. That stage found no clearly lower state that is counted.", "An electron that might trap itself beside it wasn't sought.", "Only the nearest neighbours are listed, so longer bonds may be left out.", "Every value leaves out spin–orbit coupling, which in r²SCAN+rVV10 narrows the host's gap by 0.02 eV (2%).", "The host was relaxed with its symmetry kept. On a coarser k-mesh that both codes took, VASP's gap with the supercell's PAW files differs from our DFT code's in HSE06 by −0.004 eV (−0.3%), and in DD-RSH-CAM by +0.037 eV (+2.8%).", "DD-RSH-CAM's share of exact exchange comes from the electronic permittivity in r²SCAN, and wasn't made self-consistent. Fitted to the screening in the random-phase approximation on r²SCAN's bands, its inverse range is 1.23 Å⁻¹.", "The search can still miss a lower structure. In 91 settled defects of a random sample, twelve further random starting structures at each charge that they held lowered the least energy at some Fermi level by over 0.1 eV in 11, in r²SCAN's first supercell. The median of those falls was 0.4 eV (17% of the gap), and the largest 1.9 eV. Counting unstable charges too, 27 of 424 states fell by over 0.1 eV. This record's values include no such further random structures.", "To scale any error here, 0.1 eV is 7.4% of this crystal's gap in HSE06. The tests and other runs of ours that the methods' notes cite mostly used earlier builds of the programs."], "on r²SCAN+rVV10": ["Aligned by the mean electrostatic potential, HSE06's valence-band top lies 0.15 eV below r²SCAN+rVV10's, and its conduction-band bottom 0.19 eV above r²SCAN+rVV10's, whose gap is 1.02 eV with the supercell's settings. Unless it is said below, a deep level stays put while those edges move, so its depth changes by that edge's shift.", "With r²SCAN+rVV10, VASP also relaxed the states that are stable or nearly so in a larger supercell, of 96 atoms whose images lie 14.2 Å apart, and corrected them likewise. That changed their energies by +0.09 eV at 0. In that cell they and the perfect crystal were last relaxed with four k-points in place of one, which by itself changed their energies by up to 0.02 eV. The results include those changes, while the structures are the first cell's. Any other charge takes the change of the nearest one that was repeated. Counting from the valence-band top, the first cell alone gave no level in the gap.", "The defect is neutral at every Fermi level, with no level in the gap.", "These energies put the crystal 12 meV per atom above its competing phases of other formulas, which is within the functional's error, so it is taken as level with them, which narrows the chemical potentials' range or fixes them.", "The chemical potentials rest on energies at 0 K in r²SCAN+rVV10, by our DFT code, of the elements, the host and any competing phases, each relaxed within its symmetry and searched for lower magnetic states in small cells. Those phases were picked from lists of known and predicted crystals by earlier calculations and learned potentials' estimates, so one may have been missed. Unmeasured cells that seem to be only the host with a little of the guest weren't counted."], "on HSE06": ["Our DFT code then relaxed the perfect cell and one of the defect's structures in HSE06, on the same lattice but without dispersion forces. The perfect cell's atoms moved by up to 0.01 Å, which gained 0.01 eV, and the defect's structures were given the same moves beforehand. The valence-band top and the gap of 1.37 eV are HSE06's by our DFT code for the crystal's own cell, whose atoms were relaxed likewise, but on a k-mesh and with its symmetry kept. That widened the gap by 0.01 eV.", "At each structure's end our DFT code searched for a lower electronic state, with the net spin free. The atoms were held in that search, so it can miss a state that is lower only once they have moved. For the states that count it found none more than 0.03 eV lower.", "With r²SCAN+rVV10, VASP also relaxed the states that are stable or nearly so in a larger supercell, of 96 atoms whose images lie 14.2 Å apart, and corrected them likewise. That changed their energies by +0.09 eV at 0. In that cell they and the perfect crystal were last relaxed with four k-points in place of one, which by itself changed their energies by up to 0.02 eV. HSE06 wasn't run in that cell, and its energies at those charges are given the same changes. Any other charge takes the change of the nearest one that was repeated.", "The defect is neutral at every Fermi level, with no level found in the gap. No positive state was found to be stable in the gap. No negative state was found to be stable in the gap.", "Counting from the valence-band top, the study from r²SCAN+rVV10's energies, in HSE06's gap of 1.36 eV on r²SCAN's structure, has no level in the gap.", "The defect's own relaxation in HSE06 gained 0.01 eV at 0."], "on DD-RSH-CAM": ["Our DFT code then relaxed the perfect cell and one of the defect's structures in DD-RSH-CAM, on the same lattice but without dispersion forces. The perfect cell's atoms moved by up to 0.01 Å, which gained 0.00 eV, and the defect's structures were given the same moves beforehand. The valence-band top and the gap of 1.31 eV are DD-RSH-CAM's by our DFT code for the crystal's own cell, whose atoms were relaxed likewise, but on a k-mesh and with its symmetry kept. That hardly changed the gap. DD-RSH-CAM's share of exact exchange falls from 100% at short range to 8% at long range, which is the inverse of the crystal's electronic permittivity, and is half way between at 0.4 Å.", "At each structure's end our DFT code searched for a lower electronic state, with the net spin free. The atoms were held in that search, so it can miss a state that is lower only once they have moved. For the states that count it found none more than 0.03 eV lower.", "With r²SCAN+rVV10, VASP also relaxed the states that are stable or nearly so in a larger supercell, of 96 atoms whose images lie 14.2 Å apart, and corrected them likewise. That changed their energies by +0.09 eV at 0. In that cell they and the perfect crystal were last relaxed with four k-points in place of one, which by itself changed their energies by up to 0.02 eV. DD-RSH-CAM wasn't run in that cell, and its energies at those charges are given the same changes. Any other charge takes the change of the nearest one that was repeated.", "The defect is neutral at every Fermi level, with no level found in the gap. No positive state was found to be stable in the gap. No negative state was found to be stable in the gap.", "Counting from the valence-band top, the study from r²SCAN+rVV10's energies, in HSE06's gap of 1.4 eV, has no level in the gap.", "At a charge of 0, it has 7 Se at 3.00 to 3.60 Å and 2 Ge at 3.24 Å, where Ge had 4 Se at 2.56 to 3.48 Å, and lies 0.5 Å off the site.", "The defect's own relaxation in DD-RSH-CAM gained 0.01 eV at 0."]}, "run_times": ["HSE06 single point, with a search for lower states, in our DFT code (48 atoms): 141 s on 8 vCPUs (AMD EPYC).", "HSE06 relaxation, with a search for lower states, in our DFT code, 2 runs (48 atoms): 84 to 264 s each on 8 vCPUs (AMD EPYC).", "HSE06 band edges of the host in our DFT code (8 atoms): 8 s on 16 vCPUs (AMD EPYC).", "HSE06 relaxation of the host's own cell in our DFT code (8 atoms): 38 s on 8 vCPUs (Intel Xeon).", "HSE06 band edges of the host in our DFT code (8 atoms): 20 s on 8 vCPUs (AMD EPYC).", "DD-RSH-CAM single point, with a search for lower states, in our DFT code (48 atoms): 209 s on 8 vCPUs (AMD EPYC).", "DD-RSH-CAM relaxation, with a search for lower states, in our DFT code, 2 runs (48 atoms): 121 to 749 s each on 8 vCPUs (AMD EPYC, Intel Xeon).", "DD-RSH-CAM band edges of the host in our DFT code (8 atoms): 10 s on 16 vCPUs (AMD EPYC).", "DD-RSH-CAM relaxation of the host's own cell in our DFT code (8 atoms): 96 s on 8 vCPUs (Intel Xeon).", "DD-RSH-CAM band edges of the host in our DFT code (8 atoms): 53 s on 8 vCPUs (Intel Xeon).", "HSE06 single point of a reference in our DFT code, 2 runs (1 to 2 atoms): 14 to 16 s each on 8 vCPUs (AMD EPYC, Intel Xeon).", "r²SCAN+rVV10 single point, with a search for lower states, in our DFT code, 2 runs (48 atoms): 36 to 41 s each on 8 vCPUs (AMD EPYC).", "r²SCAN+rVV10 single point of a reference in our DFT code, 2 runs (1 to 2 atoms): 3 to 8 s each on 8 vCPUs (AMD EPYC, Intel Xeon)."]}